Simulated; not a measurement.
{"material": "amorphous ZnSnO₃", "defect": "interstitial F", "method": "These results are calculated by density functional theory, in the hybrid HSE06 unless a key names another functional. The film is modelled by 6 periodic cells, with no surface, which were chosen from 8 for a low energy and a wide gap. First the learned potential PET-MAD-S 1.6 quenched them from the melt at about 60 K/ps, with springs to keep hot anions from pairing. r²SCAN then aged each by keeping whichever of over 100 local disturbances lowered it, and r²SCAN+rVV10 relaxed it to zero stress. Plain r²SCAN then relaxed its atoms once more. Each site is a random hollow of a cell. The film only relaxes about the defect, and isn't melted or annealed with it, so an impurity that was there during growth may be bonded otherwise. The search can move the defect by a bond or more, and to another place at each charge. Our plane-wave PAW DFT code relaxed each charge at fixed volume and spin, first in r²SCAN (500 eV) from distorted starts and from the neighbouring charges' structures, and then in HSE06 (450 eV) from the best of those, at the k-point (¼, ¼, ¼), with Γ too for the band edges. Spin–orbit coupling and zero-point motion are left out. Charged cells have Kumagai and Oba's correction, and vertical levels that of Gake et al., both in our own code, with the film's dielectric constants from perturbation theory in r²SCAN, at Γ in one to three of its cells.", "known_error": "In our tests, mostly on vacancies, H and main-group guests in oxides and nitrides, a site's thermodynamic level in HSE06 moved by 0.05 eV in VASP at the same structures (root mean square), by 0.2 in a cell four times as large, and by 0.2 with 60% more starts, which moved a mean of six sites by 0.1. Most hardly moved, and a few by 1 eV or more. Those starts moved HSE06's vertical levels by 0.4 eV, and formation energies in both HSE06 and r²SCAN by 0.2, apart from two sites in Si₃N₄. Where we compared them, HSE06's gaps of such cells lay from about 1.5 eV under measured ones (SiO₂ and AlN) to about 1 over (Nb₂O₅), so whether a level near an edge is in a real film's gap isn't settled.", "check_against_measurements": "In HSE06, eleven vertical levels in amorphous oxides were 0.9 eV from measured absorption, photoemission and detrapping energies (root mean square), which misses our bar of 0.6, though an absorption also has the attraction that these leave out. The error in a change was 1.2 eV, against 2.1 for predicting none. HSE06's thermodynamic levels in two silicate glasses failed against redox potentials in melts: under 80% of pairs were in order, and changes were worse than predicting none. A melt compensates each charge and these cells don't, and the errors follow the defect's charge, by about 1 eV for each unit.", "definitions": "A level is the Fermi level at which two relaxed charges are equal in energy, whatever barrier lies between them. A vertical level keeps the atoms of its first charge, and has no attraction between electron and hole. Each method's edges are its own highest filled and lowest empty levels of the same cell with nothing added. They can be tail states, and they and the film's own traps can lie on the miscoordinated atoms that a fast quench leaves. U is the level at which a charge gains an electron less that at which it loses one. It is given only at sites where every carrier is on or beside the defect, so its mean needn't be the difference of the mean levels. A carrier counts as spread if under about half of it lies in a sphere of 15 atoms' volume. So small a cell can't hold a shallow, hydrogen-like state. A state with no unpaired electron is spin-restricted. Each method has its own state of each charge, which is the lowest that it found, except that one with a spread carrier has to be 0.7 eV lower to count, and one with a carrier trapped elsewhere 0.5 eV. Charges that weren't tried can be lower, as the film itself can trap further carriers. A bond is any contact within 0.45 Å of the covalent radii's sum that no third atom bridges at over 80°. Formation energies have the Fermi level at the method's own valence edge, and exchange atoms with F₂ molecules. They leave out what the glass itself gained, where undoing the defect shows a gain. An atom's spin or share is that in its Voronoi cell.", "charges_tried": ["0", "−1"], "site": "2 of 6", "place_angstrom": [3.75, 8.71, 6.78], "the_host_cells_atoms_by_number_of_bonds_in_r2scan": {"O": {"3": 45, "4": 18}, "Sn": {"5": 6, "6": 15}, "Zn": {"3": 1, "4": 16, "5": 4}}, "structure_before_relaxing_made_from_the_r2scan_host": {"lattice_angstrom": [[10.832, 0.157, 0.045], [0.161, 10.828, 0.126], [0.05, 0.124, 10.786]], "positions_angstrom": {"O1": [7.28, -0.57, 0.47], "O2": [10.28, 3.53, 4.04], "O3": [2.62, 6.85, 2.33], "O4": [10.74, 2.54, 8.62], "O5": [5.34, 1.03, 0.39], "O6": [4.28, 2.23, 5.21], "O7": [0.46, 10.65, 7.97], "O8": [9.92, 6.3, 5.51], "O9": [4.39, 8.04, 4.31], "O10": [1.92, 6.47, 4.87], "O11": [2.83, 9.47, 8.55], "O12": [0.17, 2.83, 1.3], "O13": [7.66, 4.17, 1.11], "O14": [9.12, 6.74, 0.62], "O15": [7.57, 5.59, 3.53], "O16": [1.75, 1.35, 4.8], "O17": [0.41, 8.41, 3.28], "O18": [4.75, 5.29, 4.32], "O19": [4.87, 3.87, 10.19], "O20": [6.71, 4.65, 6.32], "O21": [9.94, 0.94, 10.78], "O22": [2.7, 4.18, 1.03], "O23": [7.06, 5.13, 9.09], "O24": [1.08, 6.51, 10.76], "O25": [10.76, 5.83, 2.49], "O26": [5.93, 1.9, 8.03], "O27": [9.7, 0.95, 5.51], "O28": [4.84, 3.27, 2.33], "O29": [9.82, 4.44, -0.44], "O30": [8.26, 7.7, 7.91], "O31": [2.02, 3.95, 3.64], "O32": [3.64, 6.99, 9.78], "O33": [3.99, 10.4, 5.9], "O34": [1.18, 4.23, 6.24], "O35": [2.93, 9.92, 3.08], "O36": [1.48, 7.09, 7.54], "O37": [-1.18, 8.91, 6.09], "O38": [4.21, 9.32, 0.66], "O39": [2.71, 1.56, 2.23], "O40": [9.89, 5.79, 8.17], "O41": [9.67, 9.1, 1.05], "O42": [6.54, 8.41, 2.37], "O43": [10.62, 8.41, 9.11], "O44": [4.95, 7.73, 7.36], "O45": [5.39, 0.21, 3.29], "O46": [6.78, 7.31, 10.35], "O47": [8.55, 10.86, 8.56], "O48": [5.07, 6.04, 1.7], "O49": [1.81, 4.07, 9.32], "O50": [3.94, 4.8, 7.3], "O51": [1.45, 9.39, 5.44], "O52": [8.63, 10.2, 3.62], "O53": [1.51, 9.02, 11.17], "O54": [6.7, 10.35, 6.12], "O55": [0.16, 11.2, 2.95], "O56": [2.75, 1.19, 10.45], "O57": [2.77, 1.43, 7.46], "O58": [6.71, 7.42, 5.26], "O59": [8.24, 1.8, 1.86], "O60": [7.07, 2.43, 4.32], "O61": [7.81, 2.42, 9.65], "O62": [5.51, -0.72, 8.87], "O63": [8.64, 2.92, 6.92], "Sn64": [5.4, 8.87, 5.83], "Sn65": [10.45, 10.08, 4.61], "Sn66": [9.1, 2.76, 0.29], "Sn67": [3.53, 0.73, 3.95], "Sn68": [3.55, 4.93, 2.71], "Sn69": [5.7, 10.12, 1.67], "Sn70": [0.89, 2.21, 3.1], "Sn71": [9.3, 10.88, 1.84], "Sn72": [7.09, 3.52, 8.0], "Sn73": [5.95, 6.79, 3.45], "Sn74": [2.37, 8.17, 3.92], "Sn75": [1.81, 7.9, 9.37], "Sn76": [9.7, 1.3, 7.5], "Sn77": [2.15, 10.49, 6.96], "Sn78": [0.85, 4.44, 0.28], "Sn79": [6.75, 0.69, 9.56], "Sn80": [0.47, 5.12, 4.43], "Sn81": [0.2, 7.51, 1.44], "Sn82": [3.96, 2.6, 11.47], "Sn83": [10.29, 7.51, 7.21], "Sn84": [8.54, 6.44, 9.51], "Zn85": [8.84, 2.72, 4.95], "Zn86": [5.46, 8.07, 9.18], "Zn87": [2.52, 2.88, 5.98], "Zn88": [5.37, 5.97, 6.77], "Zn89": [6.1, 5.05, 0.19], "Zn90": [3.61, 4.97, 9.21], "Zn91": [3.83, 7.4, 0.88], "Zn92": [5.63, 3.63, 4.93], "Zn93": [4.76, 1.12, 6.81], "Zn94": [10.32, 10.14, 9.84], "Zn95": [1.72, 2.03, 9.06], "Zn96": [7.82, 8.21, 0.88], "Zn97": [8.82, 5.42, 2.09], "Zn98": [2.51, 5.79, 6.59], "Zn99": [2.32, 10.43, 1.28], "Zn100": [7.88, -1.35, 7.1], "Zn101": [8.05, 5.95, 5.42], "Zn102": [3.93, 10.55, 9.74], "Zn103": [11.06, 4.34, 8.01], "Zn104": [6.79, 3.03, 2.44], "Zn105": [7.26, 11.3, 4.49], "F106": [3.75, 8.71, 6.78]}}, "gap_in_hse06_ev": 2.52, "gap_in_r2scan_ev": 1.28, "levels": [{"charges": "0/−1", "above_valence_edge_in_hse06_ev": 1.23, "below_conduction_edge_in_hse06_ev": 1.29, "above_valence_edge_in_r2scan_ev": 0.4, "notes_on_hse06": ["Here a carrier lies mainly on the film's atoms beyond the defect's first neighbours at charge 0, in a trap that the film has anyway or that the defect made."]}], "states_in_hse06": [{"charge": "0", "unpaired_electrons": 1, "carriers": "some trapped elsewhere in the film", "lowest_of_the_charges_tried_at_fermi_levels": "below 1.23 eV", "formation_energy_in_hse06_ev": -1.01, "formation_energy_in_r2scan_ev": -1.44, "bonds_of_the_added_F": "Sn at 2.16, Zn at 2.21, Sn at 2.29 Å", "atoms_with_most_spin": [{"atom": "O13", "spin": 0.81, "from_the_added_atom_angstrom": 7.2, "bonds": "Zn at 1.98, Zn at 2.00, Zn at 2.02 Å"}, {"atom": "O15", "spin": 0.14, "from_the_added_atom_angstrom": 5.6, "bonds": "Zn at 1.96, Zn at 2.02, Sn at 2.03 Å"}], "other_minima": [{"uncorrected_energy_over_this_in_hse06_ev": 0.36, "unpaired_electrons": 1}, {"uncorrected_energy_over_this_in_hse06_ev": 0.49, "unpaired_electrons": 1}], "unpaired_electrons_tried_in_either_method": [1], "starts": {"HSE06": 3, "r²SCAN": 14}, "largest_force_ev_per_angstrom": 0.027, "relaxed_positions_of_atoms_that_moved_over_0.15_angstrom": {"O3": [2.38, 7.12, 2.28], "O4": [10.56, 2.61, 8.89], "O7": [0.61, 10.9, 8.12], "O9": [4.47, 8.14, 4.03], "O10": [1.93, 6.34, 4.73], "O12": [0.4, 2.68, 1.19], "O13": [7.23, 4.43, 1.22], "O14": [9.04, 6.8, 0.44], "O15": [7.59, 5.66, 3.29], "O17": [0.37, 8.37, 3.47], "O21": [10.07, 0.72, 10.82], "O23": [6.86, 5.14, 8.94], "O29": [9.68, 4.46, 0.02], "O35": [2.79, 9.95, 3.2], "O36": [1.31, 6.69, 7.63], "O40": [9.69, 5.67, 8.25], "O41": [9.72, 9.02, 1.28], "O43": [10.75, 8.5, 8.92], "O44": [5.51, 7.74, 7.48], "O46": [6.61, 7.26, 10.4], "O48": [4.84, 6.12, 1.74], "O49": [1.68, 4.09, 9.44], "O51": [1.34, 9.44, 5.54], "O54": [6.55, 10.26, 6.11], "O59": [8.38, 1.92, 1.61], "Sn64": [5.27, 8.71, 5.81], "Sn66": [9.51, 2.51, -0.01], "Sn74": [2.37, 8.19, 4.1], "Sn75": [1.81, 7.79, 9.27], "Sn78": [0.81, 4.55, 0.47], "Sn81": [0.43, 7.59, 1.59], "Sn83": [10.2, 7.4, 7.24], "Sn84": [8.31, 6.44, 9.49], "Zn86": [5.36, 8.22, 9.29], "Zn88": [5.58, 5.89, 7.19], "Zn89": [5.78, 5.25, 0.12], "Zn90": [3.47, 4.91, 9.19], "Zn91": [3.68, 7.5, 0.9], "Zn93": [4.87, 1.02, 6.78], "Zn94": [10.71, 10.04, 9.96], "Zn97": [8.88, 5.42, 1.83], "Zn98": [2.61, 5.84, 6.46], "Zn101": [8.01, 5.94, 5.25], "Zn104": [6.79, 2.85, 2.33], "F106": [3.29, 7.92, 6.17]}}, {"charge": "−1", "unpaired_electrons": 0, "lowest_of_the_charges_tried_at_fermi_levels": "above 1.23 eV", "formation_energy_in_hse06_ev": 0.22, "formation_energy_in_r2scan_ev": -1.04, "correction_included_in_hse06_ev": 0.06, "bonds_of_the_added_F": "Sn at 2.10, Sn at 2.35 Å", "unpaired_electrons_tried_in_either_method": [0], "starts": {"HSE06": 2, "r²SCAN": 9}, "largest_force_ev_per_angstrom": 0.021, "relaxed_positions_of_atoms_that_moved_over_0.15_angstrom": {"O9": [4.5, 8.17, 4.02], "O30": [8.36, 7.74, 8.06], "O36": [1.4, 6.87, 7.63], "O44": [5.58, 7.81, 7.51], "O50": [4.04, 4.95, 7.36], "Sn64": [5.29, 8.74, 5.82], "Sn81": [0.34, 7.52, 1.55], "Zn86": [5.47, 8.15, 9.35], "Zn88": [5.65, 5.97, 7.2], "Zn94": [10.58, 10.12, 9.97], "Zn98": [2.63, 5.85, 6.52], "F106": [3.37, 7.96, 6.2]}}]}